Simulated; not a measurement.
{"formula": "CsKAgBr4", "space_group": "Cmcm", "property": "relaxed structure and formation energy", "method": {"name": "r²SCAN+rVV10", "program": "dft"}, "notes": ["A learned potential took the relaxation's first steps, and DFT finished it. No distortion of lower symmetry was looked for, except any that an order of spins or orbitals brings, so the crystal may be unstable against one.", "The hull is built from a list of measured and predicted phases of these elements, in the same method. Most of those were relaxed by a learned potential and then loosely by DFT, which in a few left the potential's cell as it was.", "In our tests the cohesive energies of 22 transition metals missed by 0.4 eV per atom on average, and a compound carries its elements' errors in proportion.", "The states at the Fermi level are averaged over about 0.1 eV.", "A label such as Br1 counts that element's sites, in the structure's order.", "The formation energy is relative to bcc Cs, bcc K, fcc Ag and solid Br₂.", "Our list of phases has no other structure of this formula, so none was compared."], "caution": "Some of these results are doubtful; see the notes after them.", "values": {"formation_energy_eV_per_atom": -1.292, "energy_above_hull_meV_per_atom": 61, "cohesive_energy_eV_per_atom": 2.83, "band_gap_eV": 0.0, "states_at_fermi_level_per_eV_per_atom": 0.4, "unenhanced_sommerfeld_coefficient_mJ_per_K2_per_mol_of_atoms": 0.95, "density_g_per_cm3": 4.13, "volume_Å3_per_atom": 34.4, "magnetic_order": "none", "dimensions_of_bonding": 3, "is_polar": false, "nearest_neighbours_Å": {"Ag–Br": 2.65, "K–Br": 3.42, "Cs–Br": 3.44}, "neighbours": {"Cs": "9 Br at 3.44 to 3.76 Å", "K": "9 Br at 3.42 to 3.79 Å", "Ag": "6 Br (4 at 2.65, 1 at 2.74 and 1 at 2.78 Å) [AgBr₆ octahedron]", "Br1": "1 Ag at 2.78 Å, 3 K (1 at 3.42 and 2 at 3.79 Å) and 2 Cs at 3.75 Å", "Br2": "1 Ag at 2.74 Å, 3 Cs (1 at 3.44 and 2 at 3.76 Å) and 2 K at 3.75 Å", "Br3": "2 Ag at 2.65 Å (180° apart), 2 K at 3.52 Å and 2 Cs at 3.63 Å"}, "lowest_mixture_of_other_formulas": [{"formula": "CsAgBr3", "space_group": "Pm-3m", "share_of_atoms": 0.714, "formation_energy_eV_per_atom": -1.103, "structure_is_from": "the Materials Project"}, {"formula": "KBr", "space_group": "Fm-3m", "share_of_atoms": 0.286, "formation_energy_eV_per_atom": -1.979, "structure_is_from": "the Materials Project"}], "energy_above_that_mixture_meV_per_atom": 61}, "structure": {"cell": {"a": 7.468, "b": 17.189, "c": 7.504}, "sites": [["Cs", "4c", 0, 0.1056, 0.25], ["K", "4c", 0, 0.3854, 0.25], ["Ag", "4c", 0, 0.7461, 0.25], ["Br", "4c", 0, 0.5842, 0.25], ["Br", "4c", 0, 0.9055, 0.25], ["Br", "8d", 0.25, 0.25, 0]], "relaxed_in": "r²SCAN+rVV10", "before_relaxation": {"source": "a calculated one from the Alexandria database", "space_group": "Cmcm", "cell": {"a": 7.686, "b": 17.414, "c": 7.73}, "sites": [["Cs", "4c", 0, 0.1061, 0.25], ["K", "4c", 0, 0.3824, 0.25], ["Ag", "4c", 0, 0.7462, 0.25], ["Br", "4c", 0, 0.5869, 0.25], ["Br", "4c", 0, 0.9037, 0.25], ["Br", "8d", 0.25, 0.25, 0]]}}, "notes_on_the_results": {"notes": ["Through its 6 Br, Ag shares corners with 4 Ag (Ag–Br–Ag 180°). That count leaves out Cs and K.", "No lower state came from starting with parallel or opposed spins. The first, coarse run had moments, which died in the relaxation.", "By the formula's charges, there are holes on its Ag or its anions, which r²SCAN+rVV10 may spread too far. So the real crystal may have moments or a gap, as most other salts with such holes do in our calculations."], "on_the_method": {"known_error": "On compounds with a large volume per atom in our tests, it missed measured formation enthalpies by 0.06 eV per atom and volumes by 1.7% on average. Its competing phases and elements may have used any of our builds. Put on one zero, their energies agreed within 0.13 meV per atom in nine of ten, but about one magnetic run in fifty ended in another state."}}, "run_times": {"relaxation_and_ground_state": ["The learned potential PET-MAD, first guess at the structure, which DFT may not use (14 atoms): 8 s on 4 vCPUs (AMD EPYC).", "r²SCAN+rVV10 single point, 8 runs (14 atoms): from 12 s (36 k-points, light settings) to 44 s (36 k-points, spin-polarised, light settings) on 4 vCPUs (Intel Xeon), summing to 3.5 min.", "r²SCAN+rVV10 single point, 7 runs: from 6 s (14 atoms, 200 k-points) to 27 s (28 atoms, 24 k-points, spin-polarised, light settings) on 16 vCPUs, summing to 1.7 min.", "r²SCAN+rVV10 relaxation, 2 runs (14 atoms, 90 k-points, spin-polarised, 6 steps): 31 to 43 s each on 16 vCPUs.", "r²SCAN+rVV10 single point with band energies (14 atoms, 120 k-points, bands at 110 k-points): 16 s on 16 vCPUs (Intel Xeon).", "Together these used 66 vCPU-minutes."]}}